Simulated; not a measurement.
{"property": "local vibrational modes of a defect", "host": "bulk 2H-WSe₂", "formula": "WSe2", "defect": "Cl on a site of Se paired with P on a site of Se", "symbol": "Cl_Se–P_Se", "charge": "0", "space_group_of_the_host": "P6_3/mmc", "series": ["Local modes of P on a site of Se paired with another defect, in bulk 2H-WSe₂", "Local modes of Cl_Se–P_Se in bulk 2H-WSe₂, by charge", "Local modes of Cl_Se–P_Se(0) across hosts"], "method": "Every value is calculated by DFT, and not measured, in the plane-wave PAW program VASP 6.6.1, and is in the meta-GGA r²SCAN unless it's under another method's name. The cell has 72 sites, on the measured lattice (Schutte et al., Journal of Solid State Chemistry, 1987, doi:10.1016/0022-4596(87)90057-0), with one mean-value k-point, a cutoff of 500 eV and the PAW files Cl_GW, P_GW, Se_GW and W_sv_GW. Each run began with a rough one in PBEsol. The form and spin that it starts from were the lowest at this charge in HSE06, in a search of many sites, shapes and spins in our DFT code, on an earlier build, in which this charge is stable for some Fermi levels. That leaves out states whose carrier spreads into the host's bands. Such a search misses a lower form in about 4% of cases. r²SCAN relaxed that start, and moved each light atom (P#2 and Cl#1) by ±0.02 Å along three axes. The other force constants began as the perfect supercell's in r²SCAN, with guessed springs for new bonds. Those that a local mode needs were then calculated, by further moves along it, until at least 95% of it lay along calculated moves. That analysis is by our own code. To compare methods, the screened hybrid HSE06 and the GGAs PBEsol and RPBE were each set to relax the defect in that cell, and to move it there along the highest of those modes, up to three (only the highest of a degenerate set), allowing for a small change in their shape. All keep that one lattice. Each method's own would change its values. There is no dispersion term, spin–orbit coupling, temperature or zero-point expansion of the lattice.", "lab_check": "For modes of heavier atoms, r²SCAN passed a check against 45 measured lines in semiconductors, with none in an oxide. It found no mode for one. Its harmonic values of the rest were 2.0% off on average and 9% at worst, and its changes between defects in one host were 8% off, with the right sign in 269 of the 270 that were over 3%. HSE06 was about 2% off, and PBEsol and RPBE 3 to 4% too low. Over both H and heavier atoms, 45 isotope shifts were 4.6% off. Most of the measured lines were read in abstracts, reviews and tables, and no mode in a gap of the host's bands was among them.", "known_error": "In 95 defects in oxides, nitrides and other crystals with wide gaps, a cell of about twice this size changed local modes by 0.5% on average and 2.6% at most, but for one that relaxed otherwise. A 2×2×2 k-mesh changed those of about 120 defects by 0.2% on average and 3% at most. Harder PAW files at 950 eV changed 115 defects' modes by 0.5% on average and 7% at most. Moving every atom changed three defects' by at most 0.2%. A mode near a band's edge can count as local in one cell and not in another, and one can be missed if it's weakly localised, above all in a gap, or if it lies mostly on a displaced neighbour. Under 1,000 cm⁻¹ HSE06's values, which come from its forces, are now and then rough. ", "definitions": "A local mode here lies outside the perfect crystal's phonon bands (over 1% above their top, or in a gap and 2.5% clear of them), and has at least 30% of its kinetic energy on the light atoms and their neighbours. The defect's other atoms may have modes of their own, which are given apart, and only where they were calculated and lie over 2% above the bands. The point group is that of the atoms within about 3 Å of the defect, to 0.05 Å. Modes that it makes degenerate are given as one, at their mean, since the cell's shape and its k-points can split them, and can lower the point group too. Wavenumbers are harmonic unless they're called anharmonic, and are for each element's commonest isotope. Whether a mode shows in infrared absorption or Raman scattering isn't calculated. A light atom's force constants and own wavenumbers are with every other atom held, along its three principal axes, and aren't lines of a spectrum. Its quartiles are those of the wavenumbers among which its kinetic energy along that axis is shared once all atoms move. Inside the host's bands these are rough, since they rest mostly on the perfect crystal's force constants, and are no sharp lines. A small v is a vacancy.", "structure_in_r²SCAN": {"shape": "One Cl lies on a 3-fold site of Se, with 3 W at 2.47 Å. One P lies on a 3-fold site of Se, with 3 W at 2.43 Å. Those two atoms are 3.19 Å apart.", "point_group": "C3v", "atoms_Å": {"Cl#1": "0.000 0.000 0.000", "P#2": "0.005 0.000 -3.188", "W#3": "1.610 -0.931 -1.621", "W#4": "-0.002 1.857 -1.623", "W#5": "-1.608 -0.928 -1.626"}, "largest_force_left_eV/Å": 0.006}, "electrons_in_r²SCAN": {"net_spin_μB": 0, "least_gap_within_one_spin_at_the_k_point_eV": 1.63, "energies_of_other_net_spins_above_it_unrelaxed_eV": {"2 μB": 1.59}}, "top_of_the_host's_phonon_bands_in_r²SCAN": "313 cm⁻¹, from the force constants of a perfect cell of 120 sites. Those lack the long-range field of the longest longitudinal optical waves, which may lie higher, or in a gap. Without that field a gap among the optical bands can also close, and a mode in it then isn't listed.", "local_modes": [{"r²SCAN_wavenumber_cm⁻¹": 387, "degeneracy": 1, "lies": "24% above the host's phonon bands", "shares_of_its_kinetic_energy": {"P#2": 0.84, "Cl#1": 0.06, "W#3": 0.03, "W#4": 0.03, "W#5": 0.03}, "moves_for_a_longest_of_1": {"Cl#1": "0.00 0.00 0.25", "P#2": "-0.01 0.00 -1.00", "W#3": "0.05 -0.03 0.05", "W#4": "0.00 0.05 0.05", "W#5": "-0.04 -0.02 0.05"}, "changes_of_bonds_with_those_moves": {"P#2–W#4": 0.72, "P#2–W#3": 0.73, "P#2–W#5": 0.71, "Cl#1–W#4": 0.17, "Cl#1–W#3": 0.18, "Cl#1–W#5": 0.17}, "direction_of_P#2's_move": "1° from the c axis", "isotopes_in_r²SCAN": [{"change": "³⁷Cl in place of ³⁵Cl at Cl#1", "wavenumber_cm⁻¹": 386, "shift_cm⁻¹": -0.6}], "by_method_cm⁻¹": {"r²SCAN": 387, "HSE06": 392, "PBEsol": 377, "RPBE": 375}, "methods'_range_as_%_of_their_mean": 4.6}, {"r²SCAN_wavenumber_cm⁻¹": 346, "degeneracy": 2, "split_in_this_cell_into_cm⁻¹": [348, 344], "lies": "11% above the host's phonon bands", "shares_of_its_kinetic_energy": {"P#2": 0.87, "W#5": 0.04, "W#4": 0.04, "W#3": 0.03}, "by_method_cm⁻¹": {"r²SCAN": 348, "HSE06": 348, "PBEsol": 334, "RPBE": 337}, "methods'_range_as_%_of_their_mean": 4.2}], "light_atoms_in_r²SCAN": [{"atom": "P#2", "neighbours_Å": {"W#4": 2.429, "W#3": 2.429, "W#5": 2.429}, "principal_axes": [{"axis": "0.01 0.00 1.00", "force_constant_eV/Å²": 15.1, "own_wavenumber_cm⁻¹": 365, "quartiles_cm⁻¹": [390, 390, 390]}, {"axis": "-0.68 0.73 0.00", "force_constant_eV/Å²": 12.5, "own_wavenumber_cm⁻¹": 332, "quartiles_cm⁻¹": [350, 350, 350]}, {"axis": "0.73 0.68 -0.01", "force_constant_eV/Å²": 12.2, "own_wavenumber_cm⁻¹": 327, "quartiles_cm⁻¹": [340, 340, 340]}]}, {"atom": "Cl#1", "neighbours_Å": {"W#4": 2.466, "W#3": 2.467, "W#5": 2.468}, "principal_axes": [{"axis": "0.00 -0.01 1.00", "force_constant_eV/Å²": 10.3, "own_wavenumber_cm⁻¹": 282, "quartiles_cm⁻¹": [260, 290, 310]}, {"axis": "-0.63 0.77 0.00", "force_constant_eV/Å²": 9.18, "own_wavenumber_cm⁻¹": 267, "quartiles_cm⁻¹": [270, 280, 280]}, {"axis": "0.77 0.63 0.01", "force_constant_eV/Å²": 8.99, "own_wavenumber_cm⁻¹": 264, "quartiles_cm⁻¹": [260, 280, 280]}]}], "bonds_by_method_Å": {"mean from P#2 to W#4, W#3 and W#5": {"r²SCAN": 2.429, "HSE06": 2.429, "PBEsol": 2.439, "RPBE": 2.446}, "mean from Cl#1 to W#4, W#3 and W#5": {"r²SCAN": 2.467, "HSE06": 2.45, "PBEsol": 2.446, "RPBE": 2.476}}, "host_crystal": {"primitive_cell_Å": ["3.2820 0.0000 0.0000", "-1.6410 2.8423 0.0000", "0.0000 0.0000 12.9600"], "supercell_matrices": {"72 sites": [[-2, 2, 0], [-4, -2, 0], [1, 0, 1]]}}, "run_times": ["r²SCAN relaxation, force constants and local modes, in VASP, in the small cell (72 atoms): 1,592 s on 32 vCPUs (AMD EPYC).", "HSE06 relaxation and displacements, in VASP, in the small cell (72 atoms): 5,591 s on 32 vCPUs (AMD EPYC).", "PBEsol relaxation and displacements, in VASP, in the small cell (72 atoms): 598 s on 16 vCPUs (AMD EPYC).", "RPBE relaxation and displacements, in VASP, in the small cell (72 atoms): 524 s on 16 vCPUs (AMD EPYC).", "r²SCAN single point at another spin, in VASP, in the small cell (72 atoms): 197 s on 32 vCPUs (Intel Xeon)."]}